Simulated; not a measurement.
{"formula": "ScHCl", "space_group": "R-3m", "property": "plasma frequency and Fermi velocity", "method": {"name": "r²SCAN+rVV10", "program": "The DFT code and BoltzTraP2 26.3.1", "known_error": "In our tests on 28 metals, its plasma frequencies missed the measured ones by 13% in the median and were mostly too high, most of all in the magnets Fe and FeSn, at 1.7 and 2.6 times the measured."}, "notes": ["BoltzTraP2 interpolated the bands from 728 irreducible k-points. The sums over the Fermi surface are at 300 K, without spin–orbit coupling. The plasma frequency is Drude's, unscreened. All electrons are taken to have one mean free path λ, which isn't calculated. Correlations that make electrons heavier are left out."], "caution": "Some of these results are doubtful; see the notes after them.", "values": {"plasma_frequency_eV": 1.39, "rms_fermi_velocity_1e5_m_per_s": 2.23, "resistivity_times_mean_free_path_1e-16_ohm_m2": 67.4, "lowest_plasma_frequency_eV": 0.15, "highest_plasma_frequency_eV": 1.7, "resistivity_times_mean_free_path_along_best_axis_1e-16_ohm_m2": 45.4, "resistivity_times_mean_free_path_along_worst_axis_1e-16_ohm_m2": null}, "structure": {"cell": {"a": 3.474, "c": 26.338}, "sites": [["Sc", "6c", 0, 0, 0.119], ["H", "6c", 0, 0, 0.195], ["Cl", "6c", 0, 0, 0.3912]], "relaxed_in": "r²SCAN+rVV10", "starting_structure": "a calculated one from the Materials Project"}, "ground_state": {"method": "r²SCAN+rVV10", "program": "dft", "energy_above_hull_meV_per_atom": 0, "magnetic_order": "none"}, "notes_on_the_results": {"notes": ["The plasma frequency is 1.70 eV in the ab plane and 0.15 along c, with a root mean square of 1.39. On their own k-mesh, these sums have 0.23 states per eV and atom at the Fermi level.", "The resistivity times λ is 45.4 × 10⁻¹⁶ Ω m² in the ab plane and 2300 along c, with a harmonic mean of 67.4. A product of over 999 isn't given as a value, since it is only rough, and the k-mesh's noise can make it far too low.", "A plasma frequency under 0.2 eV may be mostly the k-mesh's noise.", "In this method it has few carriers, whose number rests on a slight overlap of the bands, so these figures are only rough."]}, "run_times": {"this_property": ["r²SCAN+rVV10 single point with band energies (6 atoms, 578 k-points, bands at 111 k-points): 9 s on 4 vCPUs (AMD EPYC).", "r²SCAN+rVV10 single point with band energies, 4 runs (6 atoms, 578 k-points): from 5 s (bands at 256 k-points) to 9 s (bands at 728 k-points) on 16 vCPUs (AMD EPYC), summing to 26 s.", "BoltzTraP2, band interpolation and Boltzmann transport, 3 runs (6 atoms): from 2 s (2 bands, 111 irreducible k-points) to 5 s (3 bands, 728 irreducible k-points) on 4 vCPUs (AMD EPYC), summing to 9 s.", "Together these used 8.1 vCPU-minutes."]}}